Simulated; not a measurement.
{"formula": "GaCr3TiSe8", "space_group": "R3m", "property": "relaxed structure and formation energy", "method": {"name": "r²SCAN", "program": "dft", "known_error": "On compounds other than oxides and halides in our tests, it missed measured formation enthalpies by 0.06 eV per atom and volumes by 1.6% on average. Its competing phases and elements may have used one too. Put on one zero, their energies agreed within 0.13 meV per atom in nine of ten, but about one magnetic run in fifty ended in another state."}, "notes": ["A learned potential took the relaxation's first steps, and DFT finished it. No distortion of lower symmetry was looked for, except any that an order of spins or orbitals brings, so the crystal may be unstable against one.", "The hull is built from a list of measured and predicted phases of these elements, in the same method. Most of those were relaxed by a learned potential and then loosely by DFT, which in a few left the potential's cell as it was.", "In our tests the cohesive energies of 22 transition metals missed by 0.4 eV per atom on average, and a compound carries its elements' errors in proportion.", "A label such as Se1 counts that element's sites, in the structure's order.", "Our list of phases has no other structure of this formula, so none was compared.", "Its gap is called direct or indirect in the zone of the magnetic cell, which is twice as large as the crystal's primitive cell and folds its bands.", "r²SCAN can choose the wrong magnetic order, or give one to a crystal that really has none."], "caution": "Some of these results are doubtful; see the notes after them.", "values": {"formation_energy_eV_per_atom": -0.94, "energy_above_hull_meV_per_atom": 0, "cohesive_energy_eV_per_atom": 3.88, "band_gap_eV": 0.78, "gap_is_direct": true, "least_direct_gap_eV": 0.78, "density_g_per_cm3": 5.29, "volume_Å3_per_atom": 21.85, "magnetic_order": "antiferromagnetic", "kind_of_order_is_decided_in_this_method": false, "net_moment_μB_per_formula_unit": 0.0, "dimensions_of_bonding": 3, "is_polar": true, "nearest_neighbours_Å": {"Ga–Se": 2.42, "Ti–Se": 2.42, "Cr–Se": 2.48}, "neighbours": {"Ga": "4 Se (1 at 2.42 and 3 at 2.43 Å) [GaSe₄ tetrahedron]", "Cr": "6 Se at 2.48 to 2.60 Å and 1 Ti at 3.27 Å [CrSe₆ octahedron, angles 82 to 94°]", "Ti": "6 Se (3 at 2.42 and 3 at 2.76 Å) and 3 Cr at 3.27 Å [TiSe₆ octahedron, uneven bonds, angles 76 to 99°]", "Se1": "3 Cr at 2.48 Å", "Se2": "1 Ga at 2.42 Å and 3 Cr at 2.60 Å", "Se3": "1 Ga at 2.43 Å, 2 Cr at 2.58 Å and 1 Ti at 2.76 Å", "Se4": "1 Ti at 2.42 Å and 2 Cr at 2.51 Å"}, "shortest_distances_of_other_pairs_Å": {"Cr–Cr": 3.53}, "lowest_mixture_of_other_formulas": [{"formula": "Cr2Se3", "space_group": "R-3", "share_of_atoms": 0.385, "formation_energy_eV_per_atom": -0.834, "structure_is_from": "the Materials Project"}, {"formula": "GaCrSe3", "space_group": "Pnma", "share_of_atoms": 0.385, "formation_energy_eV_per_atom": -0.795, "structure_is_from": "the Materials Project"}, {"formula": "TiSe2", "space_group": "P-3m1", "share_of_atoms": 0.231, "formation_energy_eV_per_atom": -1.297, "structure_is_from": "the Materials Project"}], "energy_above_that_mixture_meV_per_atom": -14}, "structure": {"cell": {"a": 7.411, "c": 17.917}, "sites": [["Ga", "3a", 0, 0, 0], ["Cr", "9b", 0.1587, 0.8413, 0.4576], ["Ti", "3a", 0, 0, 0.6002], ["Se", "3a", 0, 0, 0.3786], ["Se", "3a", 0, 0, 0.8647], ["Se", "9b", 0.153, 0.847, 0.7085], ["Se", "9b", 0.1675, 0.8325, 0.2026]], "relaxed_in": "r²SCAN", "before_relaxation": {"source": "a guess, made by putting other elements into another crystal's structure, and relaxing or resizing it with learned potentials", "space_group": "R3m", "cell": {"a": 7.426, "c": 17.949}, "sites": [["Ga", "3a", 0, 0, 0], ["Cr", "9b", 0.1588, 0.8412, 0.4571], ["Ti", "3a", 0, 0, 0.5998], ["Se", "3a", 0, 0, 0.3784], ["Se", "3a", 0, 0, 0.8646], ["Se", "9b", 0.1529, 0.8471, 0.7078], ["Se", "9b", 0.1677, 0.8323, 0.2025]]}}, "notes_on_the_results": {"notes": ["Through its 4 Se, Ga shares corners with 9 Cr and 3 Ti. Through its 6 Se, Cr shares edges with 4 Cr and 2 Ti, and corners with 3 Ga. Through its 6 Se, Ti shares edges with 6 Cr, and corners with 3 Ga.", "The formation energy is relative to α-Ga, antiferromagnetic bcc Cr, ω-Ti (lower in r²SCAN than its usual form) and trigonal Se.", "The relaxed crystal is itself among the listed phases, one built by analogy with a form of GaCr₃VSe₈.", "The magnetic order is undecided, since the lowest states are too close to rank with confidence.", "The gap depends on the order: in r²SCAN and on the same k-points, another state, with a net moment of 9.0 μB per formula unit, has a gap that is 0.47 eV narrower.", "Without a U, the gap in r²SCAN of a compound with moments on an open d shell can be several times too narrow."]}, "run_times": {"relaxation_and_ground_state": ["The learned potential PET-OMat, first guess at the structure, which DFT may not use (13 atoms): 13 s on 4 vCPUs (AMD EPYC).", "r²SCAN single point, 7 runs: from 10 s (13 atoms, 50 k-points, light settings) to 38 s (13 atoms, 5×5×5 k-mesh, spin-polarised) on 4 vCPUs (AMD EPYC), summing to 2.4 min.", "r²SCAN single point, 9 runs (spin-polarised): from 15 s (26 atoms, 25 k-points, light settings) to 54 s (26 atoms, 98 k-points) on 16 vCPUs (AMD EPYC), summing to 3.4 min.", "r²SCAN relaxation (13 atoms, 4×4×4 k-mesh, spin-polarised, 8 steps): 25 s on 16 vCPUs (AMD EPYC).", "r²SCAN single point with band energies, 2 runs (26 atoms, 98 k-points, spin-polarised): 32 s (bands at 3 k-points) and 85 s (bands at 46 k-points) on 16 vCPUs (AMD EPYC).", "Together these used 1.7 vCPU-hours."]}}